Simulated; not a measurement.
{"formula": "CsCdIBr2", "space_group": "P2_1/m", "property": "band gap", "method": {"name": "HSE06, without phonons or spin–orbit coupling, but for the values that name the coupling", "program": "dft", "known_error": "In our tests on 31 oxides and halides of Zn, Cd, Ga, In, Ge, Sn or Sb, HSE06's gap was nearly always narrower than the measured one, by 0.55 eV on average."}, "notes": ["The change that spin–orbit coupling makes to the gap is from HSE06 made self-consistent with it."], "caution": "The crystal's structure or ground state is in some doubt; see the notes after the results.", "structure": {"cell": {"a": 8.057, "b": 6.109, "c": 7.911, "beta": 82.5}, "sites": [["Cs", "2e", 0.1221, 0.25, 0.3078], ["Cd", "2e", 0.4536, 0.25, 0.8201], ["I", "2e", 0.1155, 0.25, 0.8112], ["Br", "2e", 0.5566, 0.25, 0.1227], ["Br", "2e", 0.6844, 0.25, 0.5652]], "relaxed_in": "r²SCAN+rVV10", "starting_structure": "a calculated one from the Alexandria database"}, "values": {"band_gap_eV": 4.0, "gap_type": "direct", "valence_top_at": "Γ", "conduction_bottom_at": "Γ", "least_direct_gap_eV": 4.0, "band_gap_with_spin_orbit_eV": 3.71, "least_direct_gap_with_spin_orbit_eV": 3.71}, "ground_state": {"method": "r²SCAN+rVV10", "program": "dft", "energy_above_hull_meV_per_atom": 53, "band_gap_eV": 3.38, "band_gap_with_spin_orbit_eV": 3.13, "magnetic_order": "none"}, "notes_on_the_results": {"notes": ["The remaining notes are on the crystal's structure and ground state.", "The crystal's relaxation moved far from the starting structure."]}, "run_times": {"this_property": ["HSE06 single point with band energies (10 atoms, 18 k-points, bands at 7 k-points): 30 s on 16 vCPUs (Intel Xeon).", "HSE06 single point (10 atoms, 12 k-points): 18 s on 16 vCPUs (Intel Xeon).", "HSE06+SOC single point (10 atoms, 12 k-points): 54 s on 16 vCPUs (Intel Xeon).", "Together these used 27 vCPU-minutes."]}}